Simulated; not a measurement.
{"material": "amorphous Ge₃₂Si₂₉Te₃₉", "nominal_atomic_percent": {"Ge": 32.0, "Si": 29.0, "Te": 39.0}, "how_its_cells_were_made": "A learned potential (a NEP) cooled 6 melts of about 100 atoms (starting temperature 1200 K) at 0.7 K/ps, under 0.3 GPa, and another, PET-MAD, annealed them. VASP, in r²SCAN+rVV10 without spin, then relaxed each glass's atoms and volume at 0 K. The melts were cooled under a load, which was chosen to bring six trial glasses near their measured densities. So fast a quench leaves more disorder than a real glass has, and the composition may really crystallise or unmix.", "cell": "Number 4 of 6. One cell's values scatter about the glass's.", "atoms_in_the_cell": {"Ge": 32, "Si": 29, "Te": 39}, "structure": {"method": "A learned potential's quench, last relaxed in r²SCAN+rVV10 by our DFT code.", "cubic_cell_side_angstrom": 14.287, "positions_angstrom": {"Ge": [[3.83, 12.37, 6.47], [4.04, 3.81, 5.29], [11.14, 8.44, 8.08], [4.53, 2.23, 13.88], [3.15, 11.18, 10.35], [6.98, 7.32, 0.6], [6.99, 1.12, 10.19], [0.78, 2.31, 2.86], [14.02, 7.62, 2.06], [12.13, 11.41, 0.61], [10.74, 5.33, 5.41], [2.24, 8.27, 12.59], [3.85, 5.36, 8.52], [9.64, 4.22, 9.38], [4.34, 7.72, 9.37], [1.49, 5.92, 1.85], [12.19, 6.63, 3.55], [4.91, 11.69, 8.69], [4.97, 8.49, 5.42], [6.26, 1.01, 7.81], [2.3, 1.69, 0.86], [0.37, 13.12, 3.15], [5.21, 4.24, 10.35], [0.61, 0.56, 13.66], [2.05, 10.63, 5.9], [9.4, 11.05, 11.91], [0.23, 9.1, 9.36], [6.89, 9.04, 2.43], [6.02, 8.9, 13.24], [0.51, 10.94, 7.78], [6.47, 12.99, 10.29], [4.07, 0.63, 6.54]], "Si": [[11.21, 12.35, 12.88], [4.91, 9.97, 3.47], [10.28, 7.88, 2.66], [8.69, 2.41, 6.16], [3.56, 11.74, 12.68], [3.27, 9.41, 1.82], [10.7, 11.23, 3.96], [8.45, 8.37, 4.07], [0.05, 9.07, 13.02], [10.45, 2.7, 7.74], [12.71, 10.58, 4.98], [3.81, 9.67, 13.81], [5.65, 7.5, 11.37], [13.2, 9.93, 11.17], [5.79, 12.6, 12.66], [6.19, 5.12, 14.17], [12.79, 0.81, 0.53], [7.35, 10.87, 13.19], [11.96, 1.83, 11.1], [2.54, 5.89, 12.46], [0.96, 9.69, 2.14], [0.53, 10.94, 4.05], [7.61, 4.31, 10.75], [2.44, 8.9, 10.27], [1.59, 12.61, 13.84], [4.81, 5.54, 12.34], [0.16, 10.81, 0.23], [10.51, 10.12, 1.92], [12.54, 13.32, 1.99]], "Te": [[13.15, 6.94, 9.09], [5.54, 12.21, 4.41], [1.18, 4.38, 14.02], [12.85, 7.38, 14.03], [13.07, 12.46, 11.2], [10.87, 0.63, 9.15], [2.56, 2.62, 7.23], [1.36, 4.53, 4.07], [8.62, 11.67, 9.57], [4.44, 1.76, 10.68], [9.41, 6.28, 7.72], [10.74, 0.64, 13.24], [5.42, 3.71, 1.76], [9.01, 10.31, 5.63], [11.61, 4.31, 11.14], [3.89, 6.92, 1.96], [8.12, 14.24, 6.17], [8.17, 11.2, 1.37], [12.67, 2.93, 1.85], [12.82, 8.15, 5.69], [2.67, 13.3, 1.81], [2.49, 7.98, 6.0], [1.53, 12.9, 9.18], [10.71, 13.76, 3.67], [1.73, 5.16, 10.19], [7.93, 3.53, 13.15], [6.64, 3.55, 7.14], [12.45, 3.65, 6.63], [6.1, 0.06, 0.16], [8.01, 6.85, 10.99], [5.97, 9.32, 7.88], [12.58, 12.03, 7.03], [0.44, 0.7, 4.89], [9.18, 3.6, 4.04], [9.46, 6.49, 0.75], [0.2, 1.75, 11.38], [6.82, 6.6, 4.95], [4.61, 1.42, 4.15], [10.86, 8.93, 11.23]]}}, "density": {"method": "The volume that VASP's r²SCAN+rVV10 gave after the learned potential's quench.", "known_error": "It was about 4% under the measured density in 32 chalcogenide glasses and films.", "g_per_cm3": 4.62}, "thermal_conductivity": {"method": "Calculated by the harmonic theory of Allen and Feldman, in r²SCAN+rVV10 without spin, by our plane-wave PAW DFT code. That relaxed the cell's atoms again at its volume, to 0.003 eV/Å, and found its force constants by perturbation theory, at 300 eV and Γ. They were interpolated to 4×4×4 wavevectors. The long-ranged forces of the Born charges are left out in this cell, where the filled and empty levels at that k-point, which may be a defect's, lie within 0.5 eV, and the levels there are smeared by 0.05 eV. A mode's diffusivity sums its couplings to the others by the heat flux, and we gave that sum's delta function a Gaussian's standard deviation of 0.47 meV, which is four spacings of the lower half of the modes. The modes have Bose–Einstein statistics, and the structure is frozen at every temperature. Anharmonicity, the long free paths of sound waves, any electrons' heat and a film's interfaces are left out.", "known_error": "It usually reads low, and it failed its check on changes. For about 35 chalcogenide glasses and films at room temperature, it gave a median of about 0.75 of the measured value, and 0.6 to 1.15 for eight in ten. Most bulk selenides read about 0.7, as did Ge₂Sb₂Te₅, the best-measured film, while one laboratory's films and two Te-rich glasses mostly read high. It followed the changes among bulk Ge–Ga–Se glasses, but among like tellurides it did worse than assuming none. Other temperatures are unchecked, and many such glasses soften or crystallise below 600 K.", "at_300_k_w_per_m_k": 0.153, "along_x_y_and_z_at_300_k_w_per_m_k": [0.166, 0.138, 0.156], "by_temperature_w_per_m_k": {"100 K": 0.134, "150 K": 0.144, "200 K": 0.149, "250 K": 0.152, "300 K": 0.153, "400 K": 0.154, "500 K": 0.155, "600 K": 0.156}}, "run_times": ["r²SCAN+rVV10 relaxation, perturbation theory and Allen–Feldman sums in our DFT code (100 atoms): 792 s on 16 vCPUs (AMD EPYC)."]}